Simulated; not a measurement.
{"formula": "Fe4RhPt", "space_group": "F-43m", "property": "relaxed structure and formation energy", "method": {"name": "r²SCAN", "program": "dft", "known_error": "On magnetic metals in our tests, it missed measured formation enthalpies by 0.08 eV per atom and volumes by 2% on average. Its competing phases and elements may have used any of our builds. Put on one zero, their energies agreed within 0.13 meV per atom in nine of ten, but about one magnetic run in fifty ended in another state."}, "notes": ["A learned potential took the relaxation's first steps, and DFT finished it. No distortion of lower symmetry was looked for, except any that an order of spins or orbitals brings, so the crystal may be unstable against one.", "The values with spin–orbit coupling rest on a further run, with no atom moved and the spins started along c. All the others leave it out.", "The hull is built from a list of measured and predicted phases of these elements, in the same method. Most of those were relaxed by a learned potential and then loosely by DFT, which in a few left the potential's cell as it was.", "In our tests the cohesive energies of 22 transition metals missed by 0.4 eV per atom on average, and a compound carries its elements' errors in proportion.", "The states at the Fermi level are averaged over about 0.1 eV.", "The formation energy is relative to ferromagnetic bcc Fe, fcc Rh and fcc Pt.", "Our list of phases has no other structure of this formula, so none was compared.", "r²SCAN puts the magnetic metals Cr, Fe and Co too low in energy beside many of their compounds, so one that has been made can seem unstable, most of all where that element is among its competing phases. In our tests, the formation energies of CoSb, Co₂P, Zr₂Co, HfCo₂, FeGe, FeSi and Cr₃Si lay about 0.1 to 0.2 eV per atom above measured ones, but those of Pt's alloys with Cr or Fe (CrPt₃, FePt, FePt₃ and Fe₃Pt) lay about as far below.", "The magnetic orders were compared without spin–orbit coupling, which is strong on Rh, and can change which is lowest.", "r²SCAN can give a metal moments that are too large, or that the real one lacks, and can choose the wrong order."], "structure": {"cell": {"a": 6.748}, "sites": [["Fe", "16e", 0.6254, 0.6254, 0.6254], ["Rh", "4a", 0, 0, 0], ["Pt", "4c", 0.25, 0.25, 0.25]], "relaxed_in": "r²SCAN", "before_relaxation": {"source": "a calculated one from the Alexandria database", "space_group": "F-43m", "cell": {"a": 6.739}, "sites": [["Fe", "16e", 0.6253, 0.6253, 0.6253], ["Rh", "4a", 0, 0, 0], ["Pt", "4c", 0.25, 0.25, 0.25]]}}, "values": {"formation_energy_eV_per_atom": -0.089, "energy_above_hull_meV_per_atom": 135, "cohesive_energy_eV_per_atom": 5.05, "band_gap_eV": 0.0, "states_at_fermi_level_per_eV_per_atom": 0.48, "unenhanced_sommerfeld_coefficient_mJ_per_K2_per_mol_of_atoms": 1.12, "density_g_per_cm3": 11.27, "volume_Å3_per_atom": 12.8, "magnetic_order": "ferromagnetic", "kind_of_order_is_decided_in_this_method": true, "net_moment_μB_per_formula_unit": 12.32, "formation_energy_with_spin_orbit_eV_per_atom": -0.084, "band_gap_with_spin_orbit_eV": 0.0, "states_at_fermi_level_with_spin_orbit_per_eV_per_atom": 0.44, "dimensions_of_bonding": 3, "is_polar": false, "nearest_neighbours_Å": {"Fe–Fe": 2.38, "Fe–Pt": 2.8, "Fe–Rh": 2.8}, "neighbours": {"Fe": "6 Fe (3 at 2.38 and 3 at 2.39 Å), 3 Rh at 2.80 Å and 3 Pt at 2.80 Å [icosahedron]", "Rh": "12 Fe at 2.80 Å and 4 Pt at 2.92 Å", "Pt": "12 Fe at 2.80 Å and 4 Rh at 2.92 Å"}, "lowest_mixture_of_other_formulas": [{"formula": "Fe3Pt", "space_group": "Pm-3n", "share_of_atoms": 0.444, "formation_energy_eV_per_atom": -0.207, "structure_is_from": "Alexandria"}, {"formula": "Fe5Rh3", "space_group": "Cmmm", "share_of_atoms": 0.444, "formation_energy_eV_per_atom": -0.212, "structure_is_from": "Alexandria"}, {"formula": "FePt", "space_group": "P4/mmm", "share_of_atoms": 0.111, "formation_energy_eV_per_atom": -0.341, "structure_is_from": "the Materials Project"}], "energy_above_that_mixture_meV_per_atom": 135}, "notes_on_the_results": {"notes": ["The Fe₃Pt in the mixture lies 52 meV per atom below a measured form, which is in space group Pm-3m (COD 1523353)."]}, "run_times": {"relaxation_and_ground_state": ["The learned potential PET-OMat, first guess at the structure, which DFT may not use (6 atoms): 13 s on 4 vCPUs (AMD EPYC).", "r²SCAN single point, 11 runs: from 4 s (6 atoms, 5×5×5 k-mesh, spin-polarised) to 28 s (12 atoms, 256 k-points, spin-polarised, light settings) on 4 vCPUs, summing to 2.9 min.", "r²SCAN single point, 2 runs (12 atoms, spin-polarised): 16 s (784 k-points) and 30 s (700 k-points) on 16 vCPUs (Intel Xeon).", "r²SCAN relaxation (6 atoms, 8×8×8 k-mesh, spin-polarised, 5 steps): 19 s on 4 vCPUs (Intel Xeon).", "r²SCAN relaxation, 3 runs (spin-polarised): from 14 s (12 atoms, 256 k-points, 6 steps) to 26 s (6 atoms, 8×8×8 k-mesh, 7 steps) on 16 vCPUs (Intel Xeon), summing to 60 s.", "r²SCAN single point with band energies (6 atoms, 11×11×11 k-mesh, bands at 108 k-points, spin-polarised): 35 s on 4 vCPUs (Intel Xeon).", "r²SCAN single point with density of states (6 atoms, 6×6×6 k-mesh, 12×12×12 k-mesh for the density of states, spin-polarised): 17 s on 4 vCPUs (Intel Xeon).", "r²SCAN+SOC single point with density of states (6 atoms, 6×6×6 k-mesh, 12×12×12 k-mesh for the density of states): 20 s on 16 vCPUs (Intel Xeon).", "Together these used 51 vCPU-minutes."]}}